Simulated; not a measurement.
{"formula": "Zr5Ga2Sb2", "space_group": "Cmce", "property": "Mössbauer parameters", "of": {"nucleus": "121Sb"}, "method": {"name": "r²SCAN", "program": "dft", "known_error": "In our tests its isomer shifts missed 16 measured ones by 0.5 mm/s on average, and its quadrupole couplings missed 83 measured ones of various elements, three of them Sb's, by 10% in the median."}, "notes": ["The parameters are for atoms at rest. Velocities are for the γ ray of 37.13 keV. The coupling is eQVzz, for the ground level's tabulated quadrupole moment Q of −543 mb (Stone, IAEA, INDC(NDS)-0833, 2021).", "The isomer shift is against InSb, from the density at the nucleus by a straight line that is fitted to the measured shifts of 16 sites. In our tests that line put InSb itself at +0.47 mm/s, and not at zero. How well it ranks similar crystals hasn't been tested.", "Spin–orbit coupling is left out, which can move the gradients at and beside Sb. In our tests it moved some heavy elements' by next to nothing, and Bi's in Bi₂Se₃ by over half."], "values": {"sites": {"Sb": {"isomer_shift_mm_per_s": 1.59, "quadrupole_coupling_mm_per_s": -2.9, "Vzz_1e21_V_per_m2": 6.6, "asymmetry": 0.68, "Vzz_axis": "at 73° to its shortest bond (to Zr)"}}}, "structure": {"cell": {"a": 14.273, "b": 7.424, "c": 7.357}, "sites": [["Zr", "4a", 0, 0, 0], ["Zr", "16g", 0.1271, 0.1679, 0.33], ["Ga", "8f", 0, 0.1275, 0.6263], ["Sb", "8d", 0.207, 0, 0]], "relaxed_in": "r²SCAN", "starting_structure": "a calculated one from the Alexandria database"}, "ground_state": {"method": "r²SCAN", "program": "dft", "energy_above_hull_meV_per_atom": 26, "magnetic_order": "none"}, "notes_on_the_results": {"notes": ["By Löwdin's projections, Sb's valence shell holds 1.51 s and 3.75 p electrons, of which the p orbital along the axis of Vzz holds 1.23 electrons, and the two across it 1.26 each on average. These counts move charge from anions to cations, so they compare only between sites with like neighbours, and to about 0.03 electron. In our tests an imbalance of under 0.2 electron followed the gradient poorly. In a few test crystals an s electron was worth about −19 mm/s of shift, and a p electron +1."]}, "run_times": {"this_property": ["r²SCAN single point with electric field gradients, 2 runs (18 atoms): 20 s (256 k-points) and 29 s (560 k-points) on 16 vCPUs (AMD EPYC).", "r²SCAN single point (18 atoms, 256 k-points): 34 s on 16 vCPUs (AMD EPYC).", "Together these used 22 vCPU-minutes."]}}